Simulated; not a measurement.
{"reaction": "AlH2(OH) → AlH2 + OH", "what": "Loss of OH from dihydrido(hydroxo)aluminium as a radical, in the gas", "ligands": {"OH": "hydroxo"}, "about": "Each species is calculated as one uncharged molecule in vacuum, in its lowest form found, whatever its form in a real solid, liquid or vapour. Molecules are chosen to fill series, and some have never been made.", "series": ["Loss of OH from MH2(OH) as a radical, in the gas", "Loss of X from AlH2X as a radical, in the gas", "Loss of OH from Al(OH)Z2 as a radical, in the gas"], "method": {"program": "The DFT code, in Gaussian basis sets, with all electrons and scalar relativity (X2C).", "structures": "Shapes, conformers and spins were searched with the learned potential OrbMol-v2. The lowest few of each spin were then relaxed in PBE0-D3(BJ), which also gave the harmonic vibrations. That used x2c-TZVPPall on C and H, and the energies' basis on other atoms.", "energies": "Single points on those structures, each with a search for lower electronic states, in x2c-TZVPPall (quadruple zeta from K on) with added diffuse functions, and with no counterpoise correction. Open shells are unrestricted, and so is a singlet where that lowers it. Each species has the spin that is lowest in ωB97M-V, which is the main method. ωB97M(2) is a double hybrid.", "CCSD(T)": "On restricted Hartree–Fock orbitals, in x2c-TZVPPall, plus MP2's change on going to x2c-QZVPPall with added diffuse functions. Hf to Hg instead have cc-pwCVTZ-PP and cc-pwCVQZ-PP, with core potentials. The valence is correlated, with any shells just under it, and the rest is frozen. It isn't extrapolated to a complete basis.", "thermal_terms": "An ideal gas at 1 bar, of rigid rotors with PBE0-D3(BJ)'s unscaled harmonic vibrations. The entropy of modes under about 100 cm⁻¹ is damped by Grimme's formula. Only one conformer counts, so entropies and free energies of floppy molecules are rough. All the methods share these terms, and the spin–orbit shift.", "charges_and_bond_orders": "Intrinsic charges and spin populations come from the DFT code's own form of intrinsic atomic orbitals, and bond orders are Wiberg–Mayer indices in similar orbitals.", "spin_orbit_coupling": "Only degenerate radicals' first-order lowering is counted, from their PBE0 orbitals, or for a free atom from the DFT code's built-in PBE atom."}, "check_against_measurements": "This reaction counts as unchecked, as the check had too few cases like it. On 36 measured main-group bond enthalpies (nearly all to H, halogens or alkyls, and none of them to Ga or In), ωB97M-V is off by a mean of 10 kJ/mol (3.1%), and passes the marks that were set beforehand.", "check_of_the_search": "Of 139 random reactions that were searched again, with 2.5 times the effort and other random starts, 0 of 263 species and 2 of 32 saddles came out over 4 kJ/mol lower. The largest fall in a barrier was 41 kJ/mol (13%). The reaction enthalpies moved by a mean of 0.1 kJ/mol (0.04%). That leaves out 1 whose repeat hadn't ended.", "products_less_reactants": {"enthalpy_at_298_K_kJ_per_mol": {"ωB97M-V": 547.3, "PBE0-D3(BJ)": 518.6, "r²SCAN-D4": 523.3, "ωB97M(2)": 545.4, "CCSD(T)": 543.6}, "agreement": "The 5 values agree on its sign. They span 29 kJ/mol, or 5% of ωB97M-V's.", "its_parts_kJ_per_mol": {"ωB97M-V electronic energy": 562.0, "spin–orbit shift": -0.8, "PBE0-D3(BJ) zero-point energy": -20.9, "heating to 298 K": 7.0}, "PBE0-D3(BJ)_entropy_at_298_K_J_per_mol_K": 144, "ωB97M-V_Gibbs_energy_at_1_bar_kJ_per_mol": {"298 K": 504, "500 K": 475, "700 K": 446}, "D3(BJ)_dispersion's_part_of_PBE0's_value_kJ_per_mol": 1.8}, "the_broken_bond_in_PBE0-D3(BJ)": {"ligand": "OH", "distances_Å": {"Al–O": 1.696}, "bond_order": 0.84, "relaxed_force_constant_N_per_m": 401, "ligand's_intrinsic_charge_e": -0.5, "ligand's_Bader_charge_e": -0.85, "electronic_energy_to_part_the_unrelaxed_fragments_kJ_per_mol": 535, "their_relaxation_afterwards_kJ_per_mol": {"the rest": -2, "the ligand": -1}}, "ceilings_on_the_rate": {"method": "A rough ceiling, as no path was searched: the equilibrium constant, times the rate at which the two products would rejoin if every collision of hard spheres 5 Å across did so, and at most kT/h. A barrier to rejoining, a change of spin or the need to line up makes the real rate lower, perhaps by powers of ten. It's the forward rate alone, in the high-pressure limit, so a small molecule at a reactor's pressure can be far slower, and a surface far faster. The rates aren't checked against measurements, and an error of 10 kJ/mol changes one 8-fold at 300 °C. The methods share their entropies, whose error can be tenfold too, and isn't in the spread.", "200 °C": {"log10_of_the_rate_per_s": {"ωB97M-V": -42.8, "PBE0-D3(BJ)": -39.6, "r²SCAN-D4": -40.1, "ωB97M(2)": -42.6, "CCSD(T)": -42.4}, "spread_across_methods_in_powers_of_ten": 3.2, "in_ωB97M-V": {"set_by": "the products' parting", "ΔH_kJ_per_mol": 548, "log10_of_the_prefactor_of_exp(−ΔH/RT)_per_s": 17.7}}, "300 °C": {"log10_of_the_rate_per_s": {"ωB97M-V": -32.3, "PBE0-D3(BJ)": -29.7, "r²SCAN-D4": -30.1, "ωB97M(2)": -32.1, "CCSD(T)": -31.9}, "spread_across_methods_in_powers_of_ten": 2.6, "in_ωB97M-V": {"set_by": "the products' parting", "ΔH_kJ_per_mol": 548, "log10_of_the_prefactor_of_exp(−ΔH/RT)_per_s": 17.6}}, "400 °C": {"log10_of_the_rate_per_s": {"ωB97M-V": -24.9, "PBE0-D3(BJ)": -22.7, "r²SCAN-D4": -23.0, "ωB97M(2)": -24.8, "CCSD(T)": -24.6}, "spread_across_methods_in_powers_of_ten": 2.2, "in_ωB97M-V": {"set_by": "the products' parting", "ΔH_kJ_per_mol": 547, "log10_of_the_prefactor_of_exp(−ΔH/RT)_per_s": 17.5}}}, "species": [{"species": "AlH2(OH)", "name": "dihydrido(hydroxo)aluminium", "formula": "H3AlO", "spin": "singlet", "starts_relaxed": {"by the learned potential": 24, "by DFT, until clearly higher": 3}, "in_PBE0-D3(BJ)": {"bonds_to_the_centre": [{"ligand": "H", "count": 2, "distances_Å": {"Al–H": 1.575}, "bond_order": 0.91, "relaxed_force_constant_N_per_m": 219, "ligand's_intrinsic_charge_e": -0.24}, {"ligand": "OH", "count": 1, "distances_Å": {"Al–O": 1.696}, "bond_order": 0.84, "relaxed_force_constant_N_per_m": 401, "ligand's_intrinsic_charge_e": -0.5}], "angles_degrees": {"H–Al–H": [124], "H–Al–O": [116, 120]}, "centre's_charge_e": {"intrinsic": 1.0, "Bader": 2.31}, "dipole_moment_D": 1.2, "highest_filled_level_eV": -8.39, "orbital_gap_eV": 7.33, "zero_point_energy_kJ_per_mol": 69.9, "entropy_at_298_K_J_per_mol_K": 253, "strongest_harmonic_infrared_bands_[cm⁻¹,km/mol]": [[617, 228], [670, 222], [860, 157], [1924, 157], [1959, 173]], "atoms_Å": "Al 0.000 0.000 0.000; H 0.223 0.383 -1.511; H 0.161 1.005 1.212; O -0.442 -1.611 0.293; H -0.605 -1.967 1.163"}}, {"species": "AlH2", "name": "aluminium dihydride", "formula": "H2Al", "spin": "doublet", "⟨S²⟩_in_ωB97M-V": 0.751, "starts_relaxed": {"by the learned potential": 8, "by DFT, until clearly higher": 3}, "in_PBE0-D3(BJ)": {"bonds_to_the_centre": [{"ligand": "H", "count": 2, "distances_Å": {"Al–H": 1.601}, "bond_order": 0.94, "relaxed_force_constant_N_per_m": 193, "ligand's_intrinsic_charge_e": -0.22}], "angles_degrees": {"H–Al–H": [118]}, "centre's_charge_e": {"intrinsic": 0.43, "Bader": 1.45}, "centre's_intrinsic_spin_population": 0.88, "dipole_moment_D": 0.42, "highest_filled_level_eV": -5.61, "orbital_gap_eV": 3.4, "zero_point_energy_kJ_per_mol": 26.5, "entropy_at_298_K_J_per_mol_K": 214, "strongest_harmonic_infrared_bands_[cm⁻¹,km/mol]": [[760, 200], [1815, 93], [1857, 324]], "atoms_Å": "Al 0.000 0.000 0.000; H -0.313 0.909 1.281; H 1.532 -0.259 -0.386"}}, {"species": "OH", "name": "hydroxyl radical", "formula": "HO", "smiles": "[OH]", "spin": "doublet", "⟨S²⟩_in_ωB97M-V": 0.753}], "run_times": ["search over shapes, conformers and spins, with the learned potential OrbMol-v2, 3 runs (2 to 5 atoms): 13 to 26 s each on 4 vCPUs (AMD EPYC, Intel Xeon).", "PBE0-D3(BJ) relaxations and vibrations, in the DFT code, 3 runs (2 to 5 atoms): 5 to 55 s each on 4 vCPUs (AMD EPYC).", "single points in four functionals, with PBE0's charges and bond orders, in the DFT code, 3 runs (2 to 5 atoms): 8 to 21 s each on 4 vCPUs (AMD EPYC).", "CCSD(T) in a triple-zeta basis, and MP2 in a quadruple-zeta one, in the DFT code, 3 runs (2 to 5 atoms): 3 to 10 s each on 4 vCPUs (AMD EPYC).", "PBE0-D3(BJ) single points of the two unrelaxed fragments, in the DFT code (3 atoms): 7 s on 4 vCPUs (AMD EPYC)."]}